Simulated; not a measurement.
{"formula": "C12H4Cl4S4", "space_group": "P2_1/c", "property": "electric field gradients and quadrupole couplings", "method": {"name": "r²SCAN+rVV10", "program": "dft", "known_error": "In our tests on 74 crystals, 83 quadrupole couplings of various elements lay typically 10% from the measured ones, and within 25% four times in five, though small ones can be far off."}, "notes": ["The gradients are for atoms at rest. Vzz is the tensor's principal value of largest size. A coupling is the size of eQVzz/h, for the isotope's tabulated quadrupole moment Q (Stone, IAEA, INDC(NDS)-0833, 2021). A site's number counts its element's sites in the structure's order.", "Our tests had no ²H. Where water or a CH₃, NH₃ or NH₄ group turns, a measured coupling is an average, and can be far smaller.", "The remaining notes are on the crystal's structure and ground state.", "In a crystal of molecules, the gap in r²SCAN+rVV10 was typically 35 to 45% narrower than by G₀W₀ in our tests."], "structure": {"cell": {"a": 4.12, "b": 13.883, "c": 12.149, "beta": 94.09}, "sites": [["C", "4e", 0.0389, 0.1357, 0.0868], ["C", "4e", 0.1474, 0.0643, 0.1642], ["C", "4e", 0.1453, 0.2309, 0.1039], ["C", "4e", 0.3498, 0.2437, 0.6952], ["C", "4e", 0.3524, 0.0919, 0.2558], ["C", "4e", 0.4508, 0.187, 0.2715], ["H", "4e", 0.3912, 0.7065, 0.157], ["H", "4e", 0.431, 0.17, 0.706], ["S", "4e", 0.0197, 0.5573, 0.6527], ["S", "4e", 0.258, 0.6109, 0.5216], ["Cl", "4e", 0.024, 0.1773, 0.5142], ["Cl", "4e", 0.4976, 0.0102, 0.3549]], "relaxed_in": "r²SCAN+rVV10", "starting_structure": "a measured one from the Crystallography Open Database"}, "values": {"sites": {"C1": {"Vzz_1e21_V_per_m2": -1.43, "asymmetry": 0.23}, "C2": {"Vzz_1e21_V_per_m2": -1.6, "asymmetry": 0.24}, "C3": {"Vzz_1e21_V_per_m2": -3.26, "asymmetry": 0.57}, "C4": {"Vzz_1e21_V_per_m2": 2.92, "asymmetry": 0.29}, "C5": {"Vzz_1e21_V_per_m2": -3.15, "asymmetry": 0.65}, "C6": {"Vzz_1e21_V_per_m2": 3.04, "asymmetry": 0.29}, "H1": {"Vzz_1e21_V_per_m2": 2.8, "asymmetry": 0.07, "isotope": "2H", "quadrupole_coupling_size_MHz": 0.193, "highest_NQR_line_MHz": 0.148}, "H2": {"Vzz_1e21_V_per_m2": 2.81, "asymmetry": 0.07, "isotope": "2H", "quadrupole_coupling_size_MHz": 0.194, "highest_NQR_line_MHz": 0.149}, "S1": {"Vzz_1e21_V_per_m2": -28.8, "asymmetry": 0.59, "isotope": "33S", "quadrupole_coupling_size_MHz": 48.3, "highest_NQR_line_MHz": 25.5}, "S2": {"Vzz_1e21_V_per_m2": -29.8, "asymmetry": 0.58, "isotope": "33S", "quadrupole_coupling_size_MHz": 50.0, "highest_NQR_line_MHz": 26.4}, "Cl1": {"Vzz_1e21_V_per_m2": 35.9, "asymmetry": 0.16, "Vzz_axis": "towards a neighbouring C", "isotope": "35Cl", "quadrupole_coupling_size_MHz": 70.9, "highest_NQR_line_MHz": 35.6}, "Cl2": {"Vzz_1e21_V_per_m2": 35.9, "asymmetry": 0.17, "Vzz_axis": "towards a neighbouring C", "isotope": "35Cl", "quadrupole_coupling_size_MHz": 70.8, "highest_NQR_line_MHz": 35.6}}}, "ground_state": {"method": "r²SCAN+rVV10", "program": "dft", "energy_above_hull_meV_per_atom": 248, "magnetic_order": "none"}, "notes_on_the_results": {"notes": ["By Löwdin's projections, Cl1's p orbital along the axis of Vzz holds 1.26 electrons, and the two across it 1.93 each on average; Cl2's p orbital along the axis of Vzz holds 1.26 electrons, and the two across it 1.93 each on average. These counts move charge from anions to cations, so they compare only between sites with like neighbours, and to about 0.03 electron. In our tests such counts followed large changes of a gradient, but not always those of about 10%."]}, "run_times": {"this_property": ["r²SCAN+rVV10 single point with electric field gradients (48 atoms, 56 k-points): 16 s on 16 vCPUs (AMD EPYC).", "r²SCAN+rVV10 single point (48 atoms, 56 k-points): 29 s on 16 vCPUs (AMD EPYC).", "Together these used 12 vCPU-minutes."]}}